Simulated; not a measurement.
{"formula": "Mg14FeZn", "space_group": "P-6m2", "property": "relaxed structure and formation energy", "method": {"name": "r²SCAN", "program": "dft", "known_error": "On magnetic metals in our tests, it missed measured formation enthalpies by 0.08 eV per atom and volumes by 2% on average. Its competing phases and elements may have used any of our builds. Put on one zero, their energies agreed within 0.13 meV per atom in nine of ten, but about one magnetic run in fifty ended in another state."}, "notes": ["A learned potential took the relaxation's first steps, and DFT finished it. No distortion of lower symmetry was looked for, except any that an order of spins or orbitals brings, so the crystal may be unstable against one.", "The hull is built from a list of measured and predicted phases of these elements, in the same method. Most of those were relaxed by a learned potential and then loosely by DFT, which in a few left the potential's cell as it was.", "In our tests the cohesive energies of 22 transition metals missed by 0.4 eV per atom on average, and a compound carries its elements' errors in proportion.", "The states at the Fermi level are averaged over about 0.1 eV.", "A label such as Mg1 counts that element's sites, in the structure's order.", "The formation energy is relative to hcp Mg, ferromagnetic bcc Fe and hcp Zn.", "The relaxed crystal is itself among the listed phases, one from the Materials Project.", "r²SCAN puts the magnetic metals Cr, Fe and Co too low in energy beside many of their compounds, so one that has been made can seem unstable, most of all where that element is among its competing phases. In our tests, the formation energies of CoSb, Co₂P, Zr₂Co, HfCo₂, FeGe, FeSi and Cr₃Si lay about 0.1 to 0.2 eV per atom above measured ones, but those of Pt's alloys with Cr or Fe (CrPt₃, FePt, FePt₃ and Fe₃Pt) lay about as far below.", "r²SCAN can give a metal moments that are too large, or that the real one lacks, and can choose the wrong order."], "structure": {"cell": {"a": 6.23, "c": 9.945}, "sites": [["Mg", "2g", 0, 0, 0.2501], ["Mg", "3j", 0.8332, 0.1668, 0], ["Mg", "3k", 0.8339, 0.1661, 0.5], ["Mg", "6n", 0.4945, 0.5055, 0.2493], ["Fe", "1c", "1/3", "2/3", 0], ["Zn", "1d", "1/3", "2/3", 0.5]], "relaxed_in": "r²SCAN", "before_relaxation": {"source": "a calculated one from the Alexandria database", "space_group": "P-6m2", "cell": {"a": 6.204, "c": 10.082}, "sites": [["Mg", "2g", 0, 0, 0.2503], ["Mg", "3j", 0.8339, 0.1661, 0], ["Mg", "3k", 0.8328, 0.1672, 0.5], ["Mg", "6n", 0.4945, 0.5055, 0.2439], ["Fe", "1c", "1/3", "2/3", 0], ["Zn", "1d", "1/3", "2/3", 0.5]]}}, "values": {"formation_energy_eV_per_atom": 0.072, "energy_above_hull_meV_per_atom": 88, "cohesive_energy_eV_per_atom": 1.81, "band_gap_eV": 0.0, "states_at_fermi_level_per_eV_per_atom": 0.46, "unenhanced_sommerfeld_coefficient_mJ_per_K2_per_mol_of_atoms": 1.07, "density_g_per_cm3": 2.29, "volume_Å3_per_atom": 20.89, "magnetic_order": "antiferromagnetic", "kind_of_order_is_decided_in_this_method": true, "net_moment_μB_per_formula_unit": 0.0, "dimensions_of_bonding": 3, "is_polar": false, "nearest_neighbours_Å": {"Mg–Mg": 3.01, "Mg–Fe": 3.03, "Mg–Zn": 3.04}, "neighbours": {"Mg1": "12 Mg (3 at 3.06, 3 at 3.07 and 6 at 3.12 Å) [anticuboctahedron]", "Mg2": "10 Mg at 3.07 to 3.12 Å and 2 Fe at 3.11 Å [anticuboctahedron]", "Mg3": "10 Mg at 3.06 to 3.13 Å and 2 Zn at 3.11 Å [anticuboctahedron]", "Mg4": "10 Mg at 3.01 to 3.22 Å, 1 Fe at 3.03 Å and 1 Zn at 3.04 Å [anticuboctahedron]", "Fe": "12 Mg (6 at 3.03 and 6 at 3.11 Å) [anticuboctahedron]", "Zn": "12 Mg (6 at 3.04 and 6 at 3.11 Å) [anticuboctahedron]"}, "lowest_mixture_of_other_formulas": [{"formula": "Mg", "share_of_atoms": 0.844}, {"formula": "MgZn2", "space_group": "P6_3/mmc", "share_of_atoms": 0.094, "formation_energy_eV_per_atom": -0.165, "structure_is_from": "the Materials Project"}, {"formula": "Fe", "share_of_atoms": 0.062}], "energy_above_that_mixture_meV_per_atom": 88}, "notes_on_the_results": {"notes": ["Another structure of this formula, one from the Materials Project in space group Amm2, lies 1 meV per atom above the crystal, which counts as a tie, and has nearly the same volume."]}, "run_times": {"relaxation_and_ground_state": ["The learned potential PET-OMat, first guess at the structure, which DFT may not use (16 atoms): 11 s on 4 vCPUs (AMD EPYC).", "r²SCAN single point, 2 runs (16 atoms, spin-polarised): 90 s (48 k-points) and 2.2 min (144 k-points, light settings) on 4 vCPUs (Intel Xeon).", "r²SCAN single point, 4 runs (spin-polarised): from 93 s (32 atoms, 72 k-points, light settings) to 4.9 min (32 atoms, 484 k-points) on 16 vCPUs (Intel Xeon), summing to 9.9 min.", "r²SCAN relaxation, 3 runs (16 atoms, spin-polarised, 4 steps): from 2.0 min (144 k-points) to 6.2 min (968 k-points) on 16 vCPUs (Intel Xeon), summing to 13 min.", "r²SCAN single point (16 atoms, 144 k-points, light settings): 26 s on 4 vCPUs (Intel Xeon).", "r²SCAN single point, 2 runs (32 atoms, 72 k-points, spin-polarised, light settings): 39 to 47 s each on 16 vCPUs (Intel Xeon).", "r²SCAN single point with band energies (32 atoms, 484 k-points, bands at 63 k-points, spin-polarised): 10 min on 16 vCPUs (Intel Xeon).", "Together these used 9.7 vCPU-hours."]}}